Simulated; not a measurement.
{"formula": "ScHf5Rh6", "space_group": "Cmmm", "property": "relaxed structure and formation energy", "method": {"name": "r²SCAN", "program": "dft", "known_error": "On alloys and other crystals with few anions or none in our tests, it missed measured formation enthalpies by 0.05 eV per atom and volumes by 1.5% on average. Its competing phases and elements may have used any of our builds. Put on one zero, their energies agreed within 0.13 meV per atom in nine of ten, but about one magnetic run in fifty ended in another state."}, "notes": ["A learned potential took the relaxation's first steps, and DFT finished it. No distortion of lower symmetry was looked for, except any that an order of spins or orbitals brings, so the crystal may be unstable against one.", "The values with spin–orbit coupling rest on a further run, with no atom moved. All the others leave it out.", "The hull is built from a list of measured and predicted phases of these elements, in the same method. Most of those were relaxed by a learned potential and then loosely by DFT, which in a few left the potential's cell as it was.", "In our tests the cohesive energies of 22 transition metals missed by 0.4 eV per atom on average, and a compound carries its elements' errors in proportion.", "The states at the Fermi level are averaged over about 0.1 eV.", "A label such as Hf1 counts that element's sites, in the structure's order.", "The formation energy is relative to hcp Sc (ferromagnetic in r²SCAN, unlike the real metal; the moments lower that metal by about 40 meV per Sc atom), hcp Hf and fcc Rh.", "Our list of phases has no other structure of this formula, so none was compared."], "structure": {"cell": {"a": 4.551, "b": 13.654, "c": 6.621}, "sites": [["Sc", "2a", 0, 0, 0], ["Hf", "2d", 0, 0, 0.5], ["Hf", "4i", 0, 0.3347, 0], ["Hf", "4j", 0, 0.3336, 0.5], ["Rh", "4l", 0, 0.5, 0.254], ["Rh", "8n", 0, 0.1686, 0.2503]], "relaxed_in": "r²SCAN", "before_relaxation": {"source": "a calculated one from the Alexandria database", "space_group": "Cmmm", "cell": {"a": 4.615, "b": 13.832, "c": 6.537}, "sites": [["Sc", "2a", 0, 0, 0], ["Hf", "2d", 0, 0, 0.5], ["Hf", "4i", 0, 0.3348, 0], ["Hf", "4j", 0, 0.3337, 0.5], ["Rh", "4l", 0, 0.5, 0.253], ["Rh", "8n", 0, 0.1685, 0.2505]]}}, "values": {"formation_energy_eV_per_atom": -0.914, "energy_above_hull_meV_per_atom": 53, "cohesive_energy_eV_per_atom": 6.62, "band_gap_eV": 0.0, "states_at_fermi_level_per_eV_per_atom": 0.84, "unenhanced_sommerfeld_coefficient_mJ_per_K2_per_mol_of_atoms": 1.98, "density_g_per_cm3": 12.55, "volume_Å3_per_atom": 17.15, "magnetic_order": "none", "formation_energy_with_spin_orbit_eV_per_atom": -0.92, "band_gap_with_spin_orbit_eV": 0.0, "states_at_fermi_level_with_spin_orbit_per_eV_per_atom": 0.83, "dimensions_of_bonding": 3, "is_polar": false, "nearest_neighbours_Å": {"Hf–Rh": 2.79, "Sc–Rh": 2.83}, "neighbours": {"Sc": "8 Rh (4 at 2.83 and 4 at 2.84 Å) and 6 Hf (4 at 3.20 and 2 at 3.31 Å)", "Hf1": "8 Rh (4 at 2.80 and 4 at 2.83 Å), 4 Hf at 3.22 Å and 2 Sc at 3.31 Å", "Hf2": "8 Rh (4 at 2.81 and 4 at 2.82 Å), 2 Sc at 3.20 Å and 4 Hf (2 at 3.25 and 2 at 3.31 Å)", "Hf3": "8 Rh (2 at 2.79, 2 at 2.80 and 4 at 2.81 Å) and 6 Hf (4 at 3.22 and 2 at 3.31 Å)", "Rh1": "6 Hf (4 at 2.80 and 2 at 2.81 Å), 2 Sc at 2.83 Å and 5 Rh (4 at 3.24 and 1 at 3.26 Å)", "Rh2": "7 Hf at 2.79 to 2.83 Å, 1 Sc at 2.84 Å and 6 Rh at 3.18 to 3.32 Å"}, "lowest_mixture_of_other_formulas": [{"formula": "HfRh", "space_group": "Cmcm", "share_of_atoms": 0.778, "formation_energy_eV_per_atom": -0.946, "structure_is_by_analogy": true}, {"formula": "Sc3HfRh4", "space_group": "R-3m", "share_of_atoms": 0.222, "formation_energy_eV_per_atom": -1.039, "structure_is_from": "Alexandria"}], "energy_above_that_mixture_meV_per_atom": 53}, "notes_on_the_results": {"notes": ["No lower state came from starting with parallel or opposed spins."]}, "run_times": {"relaxation_and_ground_state": ["The learned potential PET-MAD, first guess at the structure, which DFT may not use (12 atoms): 11 s on 4 vCPUs (AMD EPYC).", "r²SCAN single point, 9 runs (12 atoms): from 14 s (160 k-points, light settings) to 46 s (432 k-points) on 4 vCPUs (AMD EPYC), summing to 5.0 min.", "r²SCAN single point, 2 runs (spin-polarised, light settings): 22 s (24 atoms, 80 k-points) and 27 s (12 atoms, 160 k-points) on 16 vCPUs (AMD EPYC).", "r²SCAN relaxation, 2 runs (12 atoms): 19 s (192 k-points, 9 steps) and 27 s (432 k-points, 5 steps) on 16 vCPUs (AMD EPYC).", "r²SCAN single point with band energies (12 atoms, 192 k-points, bands at 214 k-points): 20 s on 16 vCPUs (AMD EPYC).", "r²SCAN single point with density of states (12 atoms, 135 k-points, 1,080-point k-mesh for the density of states): 17 s on 16 vCPUs (AMD EPYC).", "r²SCAN+SOC single point with density of states (12 atoms, 135 k-points, 1,080-point k-mesh for the density of states): 55 s on 16 vCPUs (AMD EPYC).", "Together these used 71 vCPU-minutes."]}}